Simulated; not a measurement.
{"formula": "Ca2YBiO6", "space_group": "R3", "property": "lattice thermal conductivity", "of": {"temperature_K": 300}, "method": {"name": "the phonons' Boltzmann equation with three-phonon, four-phonon and isotope scattering, and wave-like tunnelling between branches, on forces from r²SCAN", "program": "The DFT code, phono3py 4.13 and FourPhonon 1.3, with our own scripts for the force constants", "known_error": "In our test of r²SCAN near 300 K on 44 crystals that are bonded in three dimensions, it lay typically 13% above single crystals' measured values and 50% above polycrystals', and one in ten was off by a factor of 2."}, "notes": ["The crystal is taken as perfectly ordered, and any mixing of its elements on one kind of site, as in a solid solution, would usually lower the conductivity, and greatly if their masses differ widely.", "The conductivity is a mean over directions, for the perfect lattice as it is at 0 K, whether or not that survives to this temperature.", "The force constants were fitted to the forces in 142 randomly displaced supercells, with Born charges found by perturbation theory with r²SCAN.", "The strongest bonds set the cubic forces' share, which says little of a loosely held atom.", "The carriers' medians are weighted by the heat that each mode carries, and that of the free path needn't be the product of the other two. These medians follow whichever modes still carry the heat, so more scattering can raise them.", "Branches are counted from the lowest at each wavevector.", "The phonons' mesh has 1,089 wavevectors, and a listed mode's share of the heat is that of all its equivalent wavevectors together. The modes nearest Γ also stand for the longer waves that the mesh misses, so their shares, and those of the lowest frequencies, depend on the mesh.", "Tunnelling between branches is in the conductivity, and is left out of the shares of the heat and of the medians.", "An element's sites are numbered in the order in which the structure lists them.", "Wavevectors q are in the reciprocal axes of the conventional cell.", "The vibrations are calculated without spin–orbit coupling, which can shift them with such heavy atoms.", "The remaining notes are on the crystal's structure and ground state.", "The gap in r²SCAN is typically 20 to 30% too narrow, by our tests."], "structure": {"cell": {"a": 5.77, "c": 14.835}, "sites": [["Ca", "3a", 0, 0, 0], ["Ca", "3a", 0, 0, 0.4981], ["Y", "3a", 0, 0, 0.2212], ["Bi", "3a", 0, 0, 0.7152], ["O", "9b", 0.0594, 0.3415, 0.7849], ["O", "9b", 0.0678, 0.7001, 0.2893]], "relaxed_in": "r²SCAN", "starting_structure": "a calculated one from the Alexandria database"}, "values": {"conductivity_W_per_m_K": 7.7, "conductivity_by_axis_W_per_m_K": {"a": 8.0, "b": 8.0, "c": 7.1}, "isotopically_pure_conductivity_W_per_m_K": 7.7, "conductivity_in_100_nm_grains_W_per_m_K": 4.4, "conductivity_by_axis_within_one_100_nm_grain_W_per_m_K": {"a": 4.5, "b": 4.5, "c": 4.1}, "frequency_below_which_heat_is_carried_in_100_nm_grains_cm-1": {"50%": 77, "90%": 189}, "percent_of_heat_by_the_lowest_three_branches_in_100_nm_grains": 76, "lattice_thermal_diffusivity_mm2_per_s": 3.2, "isochoric_heat_capacity_MJ_per_m3_K": 2.37, "heat_carriers": {"median_free_path_nm": 69, "median_speed_km_per_s": 3.1, "median_lifetime_ps": 21, "percent_of_heat_capacity_that_carries_half_the_heat": 0.63}, "frequency_below_which_heat_is_carried_cm-1": {"50%": 57, "90%": 146}, "percent_of_heat_by_frequency_cm-1": {"0 to 20": 4, "20 to 40": 27, "40 to 60": 23, "60 to 80": 18, "80 to 100": 10, "100 to 120": 4, "120 to 140": 2, "140 to 160": 3, "160 to 180": 1, "180 to 200": 1, "over 200": 5}, "percent_of_heat_by_branch": {"1": 31, "2": 28, "3": 27, "4": 2, "5": 2, "6": 3, "7 to 30": 7}, "modes_that_carry_the_most_heat": [{"branch": 3, "at": "q = (1/11, 0, 0)", "equivalent_wavevectors": 6, "frequency_cm-1": 39, "speed_km_per_s": 6.3, "lifetime_ps": 56, "percent_of_heat": 7.7}, {"branch": 2, "at": "q = (1/11, 0, 0)", "equivalent_wavevectors": 6, "frequency_cm-1": 22, "speed_km_per_s": 3.6, "lifetime_ps": 96, "percent_of_heat": 4.2}, {"branch": 1, "at": "q = (1/11, 0, 0)", "equivalent_wavevectors": 6, "frequency_cm-1": 20, "speed_km_per_s": 3.2, "lifetime_ps": 120, "percent_of_heat": 4.2}, {"branch": 1, "at": "q = (1/11, 0, 1/3)", "equivalent_wavevectors": 6, "frequency_cm-1": 30, "speed_km_per_s": 3.0, "lifetime_ps": 80, "percent_of_heat": 2.6}, {"branch": 3, "at": "q = (0, 1/11, 1/3)", "equivalent_wavevectors": 6, "frequency_cm-1": 58, "speed_km_per_s": 5.7, "lifetime_ps": 21, "percent_of_heat": 2.5}, {"branch": 3, "at": "q = (1/11, 0, 1/3)", "equivalent_wavevectors": 6, "frequency_cm-1": 57, "speed_km_per_s": 5.7, "lifetime_ps": 21, "percent_of_heat": 2.4}, {"branch": 1, "at": "q = (0, 1/11, 1/3)", "equivalent_wavevectors": 6, "frequency_cm-1": 30, "speed_km_per_s": 3.0, "lifetime_ps": 70, "percent_of_heat": 2.3}, {"branch": 3, "at": "q = (0, 0, 1/3)", "equivalent_wavevectors": 2, "frequency_cm-1": 40, "speed_km_per_s": 5.2, "lifetime_ps": 48, "percent_of_heat": 2.1}], "heat_capacity_weighted_anharmonic_linewidth_percent_of_frequency": 1.8, "cubic_forces_at_classical_thermal_displacements_percent_of_harmonic": 16, "four_phonon_percent_of_heat_carrying_phonons_scattering": 3, "tunnelling_percent_of_conductivity": 4}, "ground_state": {"method": "r²SCAN", "program": "dft", "energy_above_hull_meV_per_atom": 0, "magnetic_order": "none"}, "notes_on_the_results": {"notes": ["The conductivity would be 3% higher without four-phonon scattering, and unchanged in the relaxation-time approximation.", "Our own correction for the longest sound waves, which phono3py's mesh samples poorly, gives 14% of the conductivity.", "The grains' walls are taken to scatter every phonon. The conductivity in grains includes 0.27 W/(m K) of tunnelling, which was calculated again with the walls' scattering added to the modes' widths. The values by axis within one grain include tunnelling.", "Tunnelling isn't calculated again for the mean values without four-phonon scattering and with one isotope of each element, but is held at 0.27 W/(m K).", "By the fitted force constants, the lowest optical mode at Γ is 164 cm⁻¹, moving the atoms mostly along c, with 51% of its kinetic energy on Ca (45% on Ca1), 24% on Y and 22% on Bi; and the lowest mode of the waves that double the cell, at q = (0, 1/2, 1), is 84 cm⁻¹, with 54% of its kinetic energy on Bi, 20% on O (10% on O2), 13% on Y and 13% on Ca. A mode can be low because its atoms are heavy, so these shares needn't show which atom is held most loosely.", "A separate calculation of its harmonic spectrum, by frozen waves, found no imaginary mode at its own wavevectors."]}, "run_times": {"this_property": ["Drawing of randomly displaced supercells: 2 s on 4 vCPUs (AMD EPYC).", "r²SCAN single point, 132 runs: from 9 s (30 atoms, 6 k-points) to 30 s (40 atoms, 12 k-points) on 4 vCPUs (AMD EPYC), summing to 37 min.", "r²SCAN single point, 14 runs (50 atoms): from 7 s to 12 s (both of those: 9 k-points) on 16 vCPUs (AMD EPYC), summing to 2.1 min.", "r²SCAN DFPT permittivity and Born charges with their ground state (10 atoms, 5×5×5 k-mesh, further k-points of its own for the field's response): 9 s on 16 vCPUs (AMD EPYC).", "phono3py and FourPhonon, phonon Boltzmann transport with three-phonon scattering and randomly sampled four-phonon processes, after a fit of force constants to given forces (10 atoms, 1,089 three-phonon q-points): 4.9 min on 16 vCPUs (AMD EPYC).", "Together these used 4.4 vCPU-hours."]}}